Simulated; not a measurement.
{"formula": "La2Pd3CuGe4", "space_group": "P-4m2", "property": "electric field gradients and quadrupole couplings", "method": {"name": "r²SCAN", "program": "our DFT code", "known_error": "In our tests on 74 crystals, 83 quadrupole couplings of various elements lay typically 10% from the measured ones, and within 25% four times in five, though small ones can be far off."}, "notes": ["The gradients are for atoms at rest. Vzz is the tensor's principal value of largest size. A coupling is the size of eQVzz/h, for the isotope's tabulated quadrupole moment Q (Stone, IAEA, INDC(NDS)-0833, 2021). A site's number counts its element's sites in the structure's order."], "caution": "Some of these results are doubtful; see the notes after them.", "structure": {"cell": {"a": 4.354, "c": 10.137}, "sites": [["La", "2g", 0, 0.5, 0.248], ["Pd", "1a", 0, 0, 0], ["Pd", "2g", 0, 0.5, 0.6261], ["Cu", "1b", 0.5, 0.5, 0], ["Ge", "1c", 0.5, 0.5, 0.5], ["Ge", "1d", 0, 0, 0.5], ["Ge", "2g", 0, 0.5, 0.8735]], "relaxed_in": "r²SCAN", "starting_structure": "a calculated one from the Alexandria database"}, "values": {"sites": {"La": {"Vzz_1e21_V_per_m2": 4.24, "asymmetry": 0.38, "isotope": "139La", "quadrupole_coupling_size_MHz": 21.1, "highest_NQR_line_MHz": 4.46}, "Pd1": {"Vzz_1e21_V_per_m2": 0.77, "asymmetry": 0.0, "isotope": "105Pd", "quadrupole_coupling_size_MHz": 12.3, "highest_NQR_line_MHz": 3.7}, "Pd2": {"Vzz_1e21_V_per_m2": -0.66, "asymmetry": 0.98, "isotope": "105Pd", "quadrupole_coupling_size_MHz": 10.5, "highest_NQR_line_MHz": 2.78}, "Cu": {"Vzz_1e21_V_per_m2": -0.3, "asymmetry": 0.0, "Vzz_axis": "along c", "isotope": "63Cu", "quadrupole_coupling_size_MHz": 1.62, "highest_NQR_line_MHz": 0.809}, "Ge1": {"Vzz_1e21_V_per_m2": -10.1, "asymmetry": 0.0, "isotope": "73Ge", "quadrupole_coupling_size_MHz": 47.9, "highest_NQR_line_MHz": 7.98}, "Ge2": {"Vzz_1e21_V_per_m2": -9.44, "asymmetry": 0.0, "isotope": "73Ge", "quadrupole_coupling_size_MHz": 44.7, "highest_NQR_line_MHz": 7.46}, "Ge3": {"Vzz_1e21_V_per_m2": 2.04, "asymmetry": 0.16, "isotope": "73Ge", "quadrupole_coupling_size_MHz": 9.67, "highest_NQR_line_MHz": 1.61}}}, "ground_state": {"method": "r²SCAN", "program": "our DFT code", "energy_above_hull_meV_per_atom": 16, "magnetic_order": "none"}, "notes_on_the_results": {"notes": ["At Cu, a coarser mesh of k-points changes the gradient by 24%.", "By Löwdin's projections, Cu's d orbitals hold 9.70 electrons, and dxy + dx²−y² − (dxz + dyz)/2 − dz² is +0.01, with z along the axis of Vzz. These counts move charge from anions to cations, so they compare only between sites with like neighbours, and to about 0.03 electron. A positive imbalance makes Vzz more positive, but uneven p orbitals, which aren't counted, often outweigh it.", "The gradient at Pd1 and Pd2 is what is left of large parts that cancel. In our repeats of gradients over 0.3 × 10²¹ V/m² that passed our other checks, our DFT code's and VASP's sizes differed by over a quarter at 3 of 36 sites of Pd and 12 of 55 of Pt.", "At La, Pd1, Pd2, Ge1, Ge2 and Ge3, a coarser mesh of k-points may change the gradient by up to a quarter, or by 0.04 × 10²¹ V/m² where it is small.", "Where the asymmetry is near 1, Vzz's sign and axis say little."]}, "run_times": {"this_property": ["Our DFT code, r²SCAN single point with electric field gradients (10 atoms, 2,028 k-points): 48 s on 16 vCPUs (Intel Xeon).", "Our DFT code, r²SCAN single point with electric field gradients (10 atoms, 968 k-points): 61 s on 4 vCPUs (AMD EPYC).", "Our DFT code, r²SCAN single point (10 atoms, 486 k-points): 53 s on 4 vCPUs (AMD EPYC).", "Together these used 20 vCPU-minutes."]}}